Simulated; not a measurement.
{"formula": "RbNa2LaCl6", "space_group": "R3", "property": "relaxed structure and formation energy", "method": {"name": "r²SCAN+rVV10", "program": "dft"}, "notes": ["A learned potential took the relaxation's first steps, and DFT finished it. No distortion of lower symmetry was looked for, except any that an order of spins or orbitals brings, so the crystal may be unstable against one.", "The hull is built from a list of measured and predicted phases of these elements, in the same method. Most of those were relaxed by a learned potential and then loosely by DFT, which in a few left the potential's cell as it was.", "A label such as Na1 counts that element's sites, in the structure's order.", "The formation energy is relative to bcc Rb, bcc Na, double hcp La and Cl₂ molecules.", "Our list of phases has no other structure of this formula, so none was compared.", "The gap of a halide in r²SCAN+rVV10 is typically 25 to 35% too narrow, by our tests."], "values": {"formation_energy_eV_per_atom": -2.418, "energy_above_hull_meV_per_atom": 66, "cohesive_energy_eV_per_atom": 3.94, "band_gap_eV": 5.07, "gap_is_direct": true, "least_direct_gap_eV": 5.07, "density_g_per_cm3": 2.76, "volume_Å3_per_atom": 29.06, "magnetic_order": "none", "dimensions_of_bonding": 3, "is_polar": true, "nearest_neighbours_Å": {"Na–Cl": 2.72, "La–Cl": 2.8, "Rb–Cl": 3.17}, "neighbours": {"Rb": "6 Cl (3 at 3.17 and 3 at 3.39 Å) [RbCl₆ octahedron, angles 73 to 114°]", "Na1": "6 Cl (3 at 2.72 and 3 at 2.82 Å) [NaCl₆ octahedron, angles 81 to 97°]", "Na2": "6 Cl (3 at 2.75 and 3 at 2.83 Å) [NaCl₆ octahedron, angles 78 to 98°]", "La": "6 Cl (3 at 2.80 and 3 at 2.81 Å) [LaCl₆ octahedron, angles 79 to 103°]", "Cl1": "2 Na at 2.75 and 2.82 Å, 1 La at 2.81 Å and 1 Rb at 3.39 Å", "Cl2": "2 Na at 2.72 and 2.83 Å, 1 La at 2.80 Å and 1 Rb at 3.17 Å"}, "shortest_distances_of_other_pairs_Å": {"Na–La": 3.84}, "lowest_mixture_of_other_formulas": [{"formula": "NaCl", "space_group": "Fm-3m", "share_of_atoms": 0.4, "formation_energy_eV_per_atom": -2.147, "structure_is_from": "the Materials Project"}, {"formula": "Rb2LaCl5", "space_group": "Pnma", "share_of_atoms": 0.4, "formation_energy_eV_per_atom": -2.628, "structure_is_from": "the Materials Project"}, {"formula": "LaCl3", "space_group": "P6_3/m", "share_of_atoms": 0.2, "formation_energy_eV_per_atom": -2.871, "structure_is_from": "the Materials Project"}], "energy_above_that_mixture_meV_per_atom": 66}, "structure": {"cell": {"a": 7.25, "c": 19.152}, "sites": [["Rb", "3a", 0, 0, 0], ["Na", "3a", 0, 0, 0.2133], ["Na", "3a", 0, 0, 0.7255], ["La", "3a", 0, 0, 0.5249], ["Cl", "9b", 0.0205, 0.3415, 0.7957], ["Cl", "9b", 0.0977, 0.7469, 0.2909]], "relaxed_in": "r²SCAN+rVV10", "before_relaxation": {"source": "a calculated one from the Alexandria database", "space_group": "R3", "cell": {"a": 7.382, "c": 20.029}, "sites": [["Rb", "3a", 0, 0, 0], ["Na", "3a", 0, 0, 0.2062], ["Na", "3a", 0, 0, 0.7186], ["La", "3a", 0, 0, 0.519], ["Cl", "9b", 0.0087, 0.3419, 0.7881], ["Cl", "9b", 0.0914, 0.7345, 0.2802]]}}, "notes_on_the_results": {"notes": ["Through its 6 Cl, Na1 shares edges with 3 La, and corners with 6 Na (Na–Cl–Na 134 to 154°). Through its 6 Cl, Na2 shares a face with 1 La, and corners with 6 Na (Na–Cl–Na 134 to 154°) and 3 La. Through its 6 Cl, La shares a face with 1 Na, edges with 3 Na, and corners with 3 Na. That count leaves out Rb.", "No moments survive from a start with parallel spins.", "The band gap is direct, at a point near k = (0, 0.39, 0.61). The conduction bands are as low at Γ, to within 0.01 eV. Here k is in the reciprocal axes of the conventional cell."], "on_the_method": {"known_error": "On compounds with a large volume per atom in our tests, it missed measured formation enthalpies by 0.06 eV per atom and volumes by 1.7% on average. Its competing phases and elements may have used any of our builds. Put on one zero, their energies agreed within 0.13 meV per atom in nine of ten, but about one magnetic run in fifty ended in another state."}}, "run_times": {"relaxation_and_ground_state": ["The learned potential PET-MAD, first guess at the structure, which DFT may not use (10 atoms): 18 s on 4 vCPUs (AMD EPYC).", "r²SCAN+rVV10 single point, 2 runs (10 atoms): 15 s (5×5×5 k-mesh) and 17 s (50 k-points, spin-polarised) on 4 vCPUs (Intel Xeon).", "r²SCAN+rVV10 relaxation (10 atoms, 50 k-points, 6 steps): 7 s on 16 vCPUs (Intel Xeon).", "r²SCAN+rVV10 single point with band energies (10 atoms, 50 k-points, bands at 41 k-points): 14 s on 16 vCPUs (Intel Xeon).", "r²SCAN+rVV10 single point with band energies (10 atoms, 50 k-points, bands at 26 k-points): 22 s on 4 vCPUs (Intel Xeon).", "Together these used 10 vCPU-minutes."]}}